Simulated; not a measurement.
{"formula": "Cs3Sn2I4Br3", "space_group": "Imm2", "property": "relaxed structure and formation energy", "method": {"name": "r²SCAN+rVV10", "program": "our DFT code"}, "notes": ["A learned potential took the relaxation's first steps, and DFT finished it. No distortion of lower symmetry was looked for, except any that an order of spins or orbitals brings, so the crystal may be unstable against one.", "The values with spin–orbit coupling rest on a further run, with no atom moved. All the others leave it out. In our tests on six compounds, our DFT code and VASP differed by 0.01 eV per atom on average in the coupling's effect on the formation energy.", "The hull is built from a list of measured and predicted phases of these elements, in the same method. Most of those were relaxed by a learned potential and then loosely by DFT, which in a few left the potential's cell as it was.", "A label such as Cs1 counts that element's sites, in the structure's order.", "The formation energy is relative to bcc Cs, grey Sn, solid I₂ and solid Br₂.", "Our list of phases has no other structure of this formula, so none was compared.", "With spin–orbit coupling a gap in r²SCAN+rVV10 is usually too narrow, so it needn't be nearer the real one than the gap without."], "caution": "Some of these results are doubtful; see the notes after them.", "structure": {"cell": {"a": 5.788, "b": 30.488, "c": 6.13}, "sites": [["Cs", "2a", 0, 0, 0], ["Cs", "4d", 0, 0.1771, 0.0622], ["Sn", "4d", 0, 0.4034, 0.061], ["I", "4d", 0, 0.3013, 0.0611], ["I", "4d", 0, 0.4098, 0.5621], ["Br", "2b", 0, 0.5, 0.0664], ["Br", "4d", 0, 0.0952, 0.564]], "relaxed_in": "r²SCAN+rVV10", "before_relaxation": {"source": "a calculated one from the Alexandria database", "space_group": "Imm2", "cell": {"a": 5.916, "b": 31.168, "c": 6.289}, "sites": [["Cs", "2a", 0, 0, 0], ["Cs", "4d", 0, 0.1779, 0.1074], ["Sn", "4d", 0, 0.4032, 0.1007], ["I", "4d", 0, 0.3026, 0.0982], ["I", "4d", 0, 0.4085, 0.6037], ["Br", "2b", 0, 0.5, 0.1123], ["Br", "4d", 0, 0.0977, 0.6116]]}}, "values": {"formation_energy_eV_per_atom": -1.296, "energy_above_hull_meV_per_atom": 20, "cohesive_energy_eV_per_atom": 2.92, "band_gap_eV": 0.85, "gap_is_direct": true, "least_direct_gap_eV": 0.85, "density_g_per_cm3": 4.25, "volume_Å3_per_atom": 45.08, "magnetic_order": "none", "formation_energy_with_spin_orbit_eV_per_atom": -1.283, "band_gap_with_spin_orbit_eV": 0.68, "least_direct_gap_with_spin_orbit_eV": 0.68, "dimensions_of_bonding": 3, "is_polar": true, "nearest_neighbours_Å": {"Sn–Br": 2.89, "Sn–I": 3.06, "Cs–I": 3.79, "Cs–Br": 3.93}, "neighbours": {"Cs1": "8 Br (4 at 3.93 to 3.95 and 4 at 4.51 to 4.52 Å) and 4 I at 4.01 Å [CsBr₈I₄ cuboctahedron]", "Cs2": "7 I at 3.79 to 4.27 Å and 2 Br at 3.94 and 3.96 Å", "Sn": "3 Br (2 at 2.89 and 1 at 2.94 Å) and 3 I (1 at 3.06, 1 at 3.08 and 1 at 3.11 Å) [SnBr₃I₃ octahedron, angles 86 to 94°]", "I1": "1 Sn at 3.11 Å and 5 Cs (1 at 3.79, 2 at 4.26 and 2 at 4.27 Å)", "I2": "2 Sn at 3.06 and 3.08 Å (173° apart) and 4 Cs (2 at 3.92 and 2 at 4.01 Å)", "Br1": "2 Sn at 2.94 Å (179° apart) and 4 Cs (2 at 3.93 and 2 at 4.52 Å)", "Br2": "2 Sn at 2.89 Å (178° apart) and 4 Cs (3 at 3.94 to 3.96 and 1 at 4.51 Å)"}, "lowest_mixture_of_other_formulas": [{"formula": "Cs2SnI2Br2", "space_group": "I4/mmm", "share_of_atoms": 0.389, "formation_energy_eV_per_atom": -1.423, "structure_is_from": "OQMD"}, {"formula": "Cs3Sn2I2Br5", "space_group": "I4/mmm", "share_of_atoms": 0.333, "formation_energy_eV_per_atom": -1.396, "structure_is_from": "Alexandria"}, {"formula": "CsSnI3", "space_group": "Pnma", "share_of_atoms": 0.278, "formation_energy_eV_per_atom": -1.071, "structure_is_from": "the Materials Project"}], "energy_above_that_mixture_meV_per_atom": 20}, "notes_on_the_results": {"notes": ["Through its 3 I and 3 Br, Sn shares corners with 5 Sn (Sn–Br/I–Sn 173 to 179°). That count leaves out Cs.", "No moments survive from a start with parallel spins.", "The band gap is direct, at the zone-boundary point k = (0.5, 0, 0.5). Here k is in the reciprocal axes of the conventional cell.", "At its size, the gap in r²SCAN+rVV10 is typically 20 to 40% too narrow, by our tests, and can be under half the real one."], "on_the_method": {"known_error": "On compounds with a large volume per atom in our tests, it missed measured formation enthalpies by 0.06 eV per atom and volumes by 1.7% on average. Its competing phases and elements may have used any of our builds. Put on one zero, their energies agreed within 0.13 meV per atom in nine of ten, but about one magnetic run in fifty ended in another state."}}, "run_times": {"relaxation_and_ground_state": ["The learned potential PET-MAD, first guess at the structure, which DFT may not use (12 atoms): 17 s on 4 vCPUs (AMD EPYC).", "Our DFT code, r²SCAN+rVV10 single point, 2 runs (12 atoms): 26 s (24 k-points) and 37 s (25 k-points, spin-polarised) on 4 vCPUs (Intel Xeon).", "Our DFT code, r²SCAN+rVV10 relaxation, 2 runs (12 atoms): 11 s (80 k-points, 4 steps) and 12 s (25 k-points, 7 steps) on 16 vCPUs (AMD EPYC).", "Our DFT code, r²SCAN+rVV10 single point with band energies (12 atoms, 25 k-points, bands at 42 k-points): 20 s on 16 vCPUs (Intel Xeon).", "Our DFT code, r²SCAN+rVV10 single point with band energies, 2 runs (12 atoms, 25 k-points): 32 s (bands at 10 k-points) and 34 s (bands at 8 k-points) on 4 vCPUs (Intel Xeon).", "Our DFT code, r²SCAN+rVV10+SOC single point with band energies, 2 runs (12 atoms, 24 k-points): 13 s (bands at 10 k-points) and 38 s (with a search for the band edges over many further k-points) on 16 vCPUs.", "Together these used 35 vCPU-minutes."]}}